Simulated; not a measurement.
{"material": "amorphous La₂O₃", "defect": "interstitial Ti", "method": "These results are calculated by density functional theory, in the hybrid HSE06 unless a key names another functional. The film is modelled by 6 periodic cells, with no surface, which were chosen from 9 for a low energy and a wide gap. First the learned potential PET-MAD-S 1.6 quenched them from the melt at about 400 K/ps, with springs to keep hot anions from pairing. r²SCAN then aged each by keeping whichever of over 100 local disturbances lowered it, and r²SCAN+rVV10 relaxed it to zero stress. Plain r²SCAN then relaxed its atoms once more. Each site is a random hollow of a cell. The film only relaxes about the defect, and isn't melted or annealed with it, so an impurity that was there during growth may be bonded otherwise. The search can move the defect by a bond or more, and to another place at each charge. Our plane-wave PAW DFT code relaxed each charge at fixed volume and spin, first in r²SCAN (500 eV) from distorted starts and from the neighbouring charges' structures, and then in HSE06 (450 eV) from the best of those, at Γ. Spin–orbit coupling and zero-point motion are left out. Charged cells have Kumagai and Oba's correction, and vertical levels that of Gake et al., both in our own code, with the film's dielectric constants from perturbation theory in r²SCAN, at Γ in one to three of its cells.", "known_error": "In our tests, mostly on vacancies, H and main-group guests in oxides and nitrides, a site's thermodynamic level in HSE06 moved by 0.05 eV in VASP at the same structures (root mean square), by 0.2 in a cell four times as large, and by 0.2 with 60% more starts, which moved a mean of six sites by 0.1. Most hardly moved, and a few by 1 eV or more. Those starts moved HSE06's vertical levels by 0.4 eV, and formation energies in both HSE06 and r²SCAN by 0.2, apart from two sites in Si₃N₄. Where we compared them, HSE06's gaps of such cells lay from about 1.5 eV under measured ones (SiO₂ and AlN) to about 1 over (Nb₂O₅), so whether a level near an edge is in a real film's gap isn't settled.", "check_against_measurements": "In HSE06, eleven vertical levels in amorphous oxides were 0.9 eV from measured absorption, photoemission and detrapping energies (root mean square), which misses our bar of 0.6, though an absorption also has the attraction that these leave out. The error in a change was 1.2 eV, against 2.1 for predicting none. HSE06's thermodynamic levels in two silicate glasses failed against redox potentials in melts: under 80% of pairs were in order, and changes were worse than predicting none. A melt compensates each charge and these cells don't, and the errors follow the defect's charge, by about 1 eV for each unit.", "definitions": "A level is the Fermi level at which two relaxed charges are equal in energy, whatever barrier lies between them. A vertical level keeps the atoms of its first charge, and has no attraction between electron and hole. Each method's edges are its own highest filled and lowest empty levels of the same cell with nothing added. They can be tail states, and they and the film's own traps can lie on the miscoordinated atoms that a fast quench leaves. U is the level at which a charge gains an electron less that at which it loses one. It is given only at sites where every carrier is on or beside the defect, and the spin on the Ti changes in both steps with no bond between anions made or broken, so its mean needn't be the difference of the mean levels. A carrier counts as spread if under about half of it lies in a sphere of 15 atoms' volume. So small a cell can't hold a shallow, hydrogen-like state. A state with no unpaired electron is spin-restricted. Each method has its own state of each charge, which is the lowest that it found, except that one with a spread carrier has to be 0.7 eV lower to count, and one with a carrier trapped elsewhere 0.5 eV. Charges that weren't tried can be lower, as the film itself can trap further carriers. A bond is any contact within 0.45 Å of the covalent radii's sum that no third atom bridges at over 80°. Formation energies have the Fermi level at the method's own valence edge, and exchange atoms with ω-Ti. They leave out what the glass itself gained, where undoing the defect shows a gain. If the Ti held all the change, its formal valence would be the charge. An atom's spin or share is that in its Voronoi cell.", "charges_tried": ["+4", "+3", "+2", "+1", "0"], "site": "1 of 6", "place_angstrom": [7.43, 3.66, 8.28], "the_host_cells_atoms_by_number_of_bonds_in_r2scan": {"La": {"5": 2, "6": 22, "7": 17, "8": 1}, "O": {"3": 2, "4": 44, "5": 15, "6": 2}}, "structure_before_relaxing_made_from_the_r2scan_host": {"lattice_angstrom": [[12.027, 0.23, 0.23], [0.225, 12.414, -0.317], [0.245, -0.328, 12.133]], "positions_angstrom": {"La1": [8.21, 11.82, 6.51], "La2": [6.06, 0.1, 10.28], "La3": [2.31, 11.12, 9.7], "La4": [4.23, 10.18, 3.52], "La5": [5.82, 3.58, 11.82], "La6": [10.24, 11.91, 10.28], "La7": [8.06, 4.83, 2.61], "La8": [2.68, 5.59, 10.48], "La9": [1.64, 2.22, 10.28], "La10": [10.46, 7.85, 5.32], "La11": [8.44, 8.94, 8.68], "La12": [3.69, 0.41, 1.14], "La13": [8.68, 6.9, 11.78], "La14": [6.08, 7.59, 5.55], "La15": [1.89, 1.33, 4.78], "La16": [4.69, 2.47, 7.89], "La17": [1.86, 6.72, 3.96], "La18": [10.92, 2.04, 8.06], "La19": [7.89, 3.05, 5.91], "La20": [10.48, 9.98, 0.78], "La21": [12.02, 8.44, 9.94], "La22": [5.65, 0.74, 4.33], "La23": [10.21, 0.74, 4.25], "La24": [6.44, 10.21, 0.36], "La25": [6.69, 5.4, 8.74], "La26": [4.8, 11.11, 6.89], "La27": [12.77, 10.44, 3.64], "La28": [10.15, 3.08, 11.61], "La29": [5.02, 7.0, 1.94], "La30": [11.16, 4.2, 4.68], "La31": [8.05, 9.98, 3.64], "La32": [2.45, 8.18, 7.1], "La33": [12.13, 0.87, 1.32], "La34": [2.09, 3.74, 1.67], "La35": [11.43, 6.48, 1.63], "La36": [10.75, 5.68, 8.29], "La37": [7.64, 1.15, 1.41], "La38": [1.79, 4.49, 6.97], "La39": [4.96, 8.41, 9.93], "La40": [-0.36, 10.62, 6.63], "La41": [4.68, 4.27, 4.52], "La42": [2.13, 8.89, 0.52], "O43": [6.67, 15.31, 3.55], "O44": [10.18, 0.83, 12.66], "O45": [6.18, 3.08, 9.66], "O46": [8.02, 11.68, 11.45], "O47": [12.71, 5.19, 3.24], "O48": [3.74, 9.72, 8.36], "O49": [10.08, 10.51, 5.04], "O50": [8.19, 8.41, 5.53], "O51": [3.61, -0.27, 5.23], "O52": [4.93, 5.98, 10.16], "O53": [11.24, 11.61, 2.31], "O54": [4.13, 9.05, 5.65], "O55": [0.99, 9.72, 8.24], "O56": [7.79, 3.27, 0.75], "O57": [0.81, 8.76, 5.38], "O58": [8.37, 9.17, 1.33], "O59": [9.26, 3.05, 3.93], "O60": [9.66, 4.15, 6.99], "O61": [2.84, 3.67, 8.86], "O62": [6.36, 1.2, 6.61], "O63": [0.34, 0.31, 9.21], "O64": [3.15, 6.08, 5.79], "O65": [12.26, -0.14, 5.5], "O66": [0.18, 1.83, 3.12], "O67": [6.65, 5.93, 0.74], "O68": [6.82, 10.91, 8.23], "O69": [5.76, 1.3, 12.34], "O70": [12.46, 2.97, 6.36], "O71": [11.65, 3.73, 9.54], "O72": [9.92, 6.11, 3.69], "O73": [10.47, 8.05, 7.76], "O74": [12.19, 3.25, 0.33], "O75": [6.25, 5.93, 3.83], "O76": [5.4, -0.7, 2.39], "O77": [9.75, 11.13, 8.1], "O78": [3.37, 2.08, 2.91], "O79": [2.57, 8.07, 10.4], "O80": [2.37, 11.26, 1.96], "O81": [3.37, 2.91, 5.96], "O82": [1.17, 6.3, 8.57], "O83": [11.95, 6.03, 6.03], "O84": [6.0, 8.74, 3.21], "O85": [3.52, 5.35, 2.78], "O86": [7.18, 8.46, 10.69], "O87": [1.92, 6.2, 12.65], "O88": [3.96, 0.41, 8.9], "O89": [8.23, 12.45, 3.33], "O90": [9.57, 5.42, 0.74], "O91": [2.79, 8.46, 2.81], "O92": [9.47, 1.61, 9.86], "O93": [2.41, 12.83, 11.41], "O94": [6.44, 10.93, 5.06], "O95": [6.06, 4.38, 6.74], "O96": [6.32, 7.57, 7.95], "O97": [8.83, 6.16, 9.56], "O98": [11.71, 8.67, 2.54], "O99": [3.4, 3.55, 11.76], "O100": [4.47, 8.76, 0.38], "O101": [9.95, 9.49, 10.46], "O102": [0.57, 10.22, 11.31], "O103": [11.13, 7.52, 11.95], "O104": [4.73, -1.43, 11.38], "O105": [9.4, 1.2, 6.42], "Ti106": [7.43, 3.66, 8.28]}}, "gap_in_hse06_ev": 4.92, "gap_in_r2scan_ev": 3.86, "levels": [{"charges": "+4/+3", "above_valence_edge_in_hse06_ev": 3.2, "below_conduction_edge_in_hse06_ev": 1.72, "above_valence_edge_in_r2scan_ev": 2.53}, {"charges": "+3/+2", "above_valence_edge_in_hse06_ev": 3.09, "below_conduction_edge_in_hse06_ev": 1.83, "above_valence_edge_in_r2scan_ev": 2.37}, {"charges": "+2/+1", "above_valence_edge_in_hse06_ev": 3.99, "below_conduction_edge_in_hse06_ev": 0.93, "above_valence_edge_in_r2scan_ev": 3.2}, {"charges": "+1/0", "above_valence_edge_in_hse06_ev": 4.41, "below_conduction_edge_in_hse06_ev": 0.52, "above_valence_edge_in_r2scan_ev": 3.58}, {"charges": "+4/+2", "above_valence_edge_in_hse06_ev": 3.15, "below_conduction_edge_in_hse06_ev": 1.77, "above_valence_edge_in_r2scan_ev": 2.45}], "vertical_levels": [{"from_charge": "+3", "to_charge": "+4", "above_valence_edge_in_hse06_ev": 1.76, "below_conduction_edge_in_hse06_ev": 3.16}, {"from_charge": "+2", "to_charge": "+3", "above_valence_edge_in_hse06_ev": 2.07, "below_conduction_edge_in_hse06_ev": 2.86}, {"from_charge": "+1", "to_charge": "+2", "above_valence_edge_in_hse06_ev": 3.01, "below_conduction_edge_in_hse06_ev": 1.91}, {"from_charge": "0", "to_charge": "+1", "above_valence_edge_in_hse06_ev": 3.58, "below_conduction_edge_in_hse06_ev": 1.35}], "u_by_charge_in_hse06_ev": {"+3": -0.11, "+2": 0.9, "+1": 0.42}, "states_in_hse06": [{"charge": "+4", "unpaired_electrons": 0, "lowest_of_the_charges_tried_at_fermi_levels": "below 3.15 eV", "formation_energy_in_r2scan_ev": -10.77, "correction_included_in_hse06_ev": 1.65, "bonds_of_the_added_Ti": "O at 1.77, O at 1.78, O at 1.82, O at 1.85 Å", "unpaired_electrons_tried_in_either_method": [0], "starts": {"HSE06": 1, "r²SCAN": 8}, "largest_force_ev_per_angstrom": 0.022, "relaxed_positions_of_atoms_that_moved_over_0.15_angstrom": {"La1": [8.37, 11.98, 6.69], "La2": [5.97, -0.06, 10.42], "La4": [4.22, 10.33, 3.66], "La7": [8.12, 4.89, 2.44], "La9": [1.58, 2.15, 10.4], "La10": [10.26, 7.45, 5.38], "La12": [3.67, 0.57, 1.25], "La15": [1.97, 1.22, 4.68], "La16": [4.43, 2.2, 7.84], "La17": [2.02, 6.96, 3.92], "La18": [11.26, 1.76, 7.88], "La19": [8.05, 3.59, 5.74], "La22": [5.85, 0.74, 4.39], "La24": [6.4, 10.23, 0.51], "La25": [6.64, 5.57, 8.63], "La26": [4.93, 10.92, 7.0], "La29": [5.16, 7.1, 1.95], "La30": [11.24, 4.05, 4.39], "La32": [2.59, 8.1, 7.27], "La33": [12.08, 0.99, 1.4], "La34": [2.17, 4.01, 1.65], "La36": [10.5, 5.52, 8.46], "La39": [4.97, 8.34, 10.08], "La40": [-0.38, 10.25, 6.51], "La42": [2.06, 8.7, 0.42], "O43": [6.67, 15.34, 3.86], "O44": [10.21, 0.9, 12.48], "O45": [6.25, 2.87, 9.62], "O47": [12.79, 5.43, 3.4], "O48": [3.79, 9.66, 8.51], "O49": [9.88, 10.86, 5.08], "O51": [3.86, -0.08, 5.52], "O56": [7.8, 3.31, 0.61], "O57": [0.59, 8.45, 5.2], "O59": [9.28, 3.11, 3.74], "O60": [8.52, 3.89, 8.21], "O61": [2.76, 3.5, 8.81], "O62": [6.78, 1.71, 7.2], "O63": [0.31, 0.28, 9.37], "O64": [2.99, 6.08, 5.85], "O65": [12.23, -0.15, 5.71], "O68": [6.94, 10.98, 8.3], "O71": [11.46, 3.45, 9.49], "O72": [9.97, 6.07, 3.44], "O75": [6.35, 5.94, 3.7], "O76": [5.31, -0.59, 2.51], "O77": [9.92, 11.08, 8.07], "O78": [3.33, 2.33, 2.91], "O79": [2.55, 7.82, 10.26], "O80": [2.37, 11.8, 2.56], "O82": [0.96, 6.09, 8.48], "O83": [10.18, 5.25, 6.23], "O84": [5.97, 8.88, 3.27], "O85": [3.62, 5.53, 2.76], "O86": [7.18, 8.6, 10.78], "O87": [1.94, 6.04, 12.6], "O89": [8.22, 12.5, 3.19], "O90": [9.62, 5.41, 0.59], "O91": [2.72, 8.8, 2.78], "O92": [8.82, 1.25, 9.49], "O94": [6.65, 11.15, 5.25], "O95": [6.22, 5.01, 6.44], "O96": [6.32, 7.72, 7.96], "O97": [8.7, 6.44, 9.54], "O98": [11.97, 8.78, 2.18], "O102": [0.74, 9.99, 11.33], "O104": [4.67, -1.42, 11.58], "O105": [9.42, 1.59, 6.43], "Ti106": [7.72, 2.37, 8.66]}}, {"charge": "+3", "unpaired_electrons": 1, "carriers": "on or beside the defect", "formation_energy_in_r2scan_ev": -8.24, "correction_included_in_hse06_ev": 1.07, "bonds_of_the_added_Ti": "O at 1.84, O at 1.89, O at 1.92, O at 2.14, O at 2.62 Å", "atoms_with_most_spin": [{"atom": "Ti106", "spin": 0.77}], "unpaired_electrons_tried_in_either_method": [1], "starts": {"HSE06": 1, "r²SCAN": 12}, "largest_force_ev_per_angstrom": 0.021, "relaxed_positions_of_atoms_that_moved_over_0.15_angstrom": {"La1": [8.36, 12.02, 6.62], "La2": [5.9, -0.02, 10.45], "La4": [4.23, 10.27, 3.69], "La6": [9.95, 11.92, 10.27], "La7": [8.09, 4.87, 2.45], "La8": [2.67, 5.44, 10.36], "La10": [10.4, 7.53, 5.4], "La12": [3.67, 0.55, 1.31], "La14": [6.12, 7.41, 5.5], "La15": [1.94, 1.18, 4.71], "La16": [4.45, 2.22, 7.81], "La17": [1.95, 6.88, 3.91], "La18": [11.22, 1.68, 7.99], "La19": [7.88, 3.4, 5.62], "La22": [5.81, 0.69, 4.48], "La24": [6.37, 10.22, 0.52], "La25": [6.68, 5.46, 8.55], "La26": [4.98, 10.9, 7.04], "La30": [11.24, 4.04, 4.42], "La32": [2.6, 8.09, 7.25], "La34": [2.13, 3.96, 1.59], "La36": [10.56, 5.48, 8.49], "La38": [1.62, 4.39, 6.93], "La39": [4.98, 8.23, 10.07], "La40": [-0.36, 10.28, 6.59], "La42": [2.06, 8.65, 0.42], "O45": [6.3, 2.79, 9.48], "O46": [7.95, 11.68, 11.6], "O47": [12.74, 5.35, 3.3], "O48": [3.86, 9.62, 8.53], "O49": [9.87, 10.71, 5.18], "O50": [8.22, 8.2, 5.42], "O51": [3.84, -0.16, 5.57], "O52": [4.95, 5.78, 10.08], "O55": [1.12, 9.61, 8.23], "O57": [0.68, 8.51, 5.22], "O59": [9.26, 3.04, 3.74], "O60": [8.59, 4.02, 7.89], "O61": [2.75, 3.52, 8.76], "O62": [6.67, 1.68, 6.91], "O63": [0.58, 0.34, 9.36], "O64": [2.9, 6.06, 5.83], "O65": [12.22, -0.26, 5.64], "O68": [7.13, 11.04, 8.36], "O70": [12.41, 2.81, 6.3], "O71": [11.55, 3.5, 9.5], "O72": [9.94, 6.01, 3.55], "O75": [6.29, 5.88, 3.67], "O76": [5.35, -0.61, 2.54], "O77": [10.23, 11.83, 7.99], "O78": [3.25, 2.32, 2.92], "O79": [2.6, 7.79, 10.27], "O80": [2.42, 11.73, 2.58], "O82": [0.95, 6.09, 8.57], "O83": [11.17, 5.52, 6.3], "O85": [3.55, 5.5, 2.74], "O86": [7.19, 8.6, 10.76], "O87": [1.86, 6.0, 12.55], "O88": [4.01, 0.27, 8.93], "O91": [2.76, 8.69, 2.78], "O92": [9.11, 1.74, 9.75], "O93": [2.38, 12.81, 11.56], "O94": [6.61, 11.01, 5.25], "O95": [6.12, 4.94, 6.37], "O97": [8.71, 6.45, 9.51], "O98": [11.92, 8.73, 2.21], "O101": [10.04, 9.65, 10.32], "O102": [0.81, 9.93, 11.4], "O103": [11.0, 7.52, 11.86], "O104": [4.62, -1.41, 11.61], "O105": [9.36, 1.64, 6.49], "Ti106": [7.88, 2.36, 8.53]}}, {"charge": "+2", "unpaired_electrons": 0, "carriers": "on or beside the defect", "lowest_of_the_charges_tried_at_fermi_levels": "above 3.15 eV and below 3.99 eV", "formation_energy_in_r2scan_ev": -5.86, "correction_included_in_hse06_ev": 0.58, "bonds_of_the_added_Ti": "O at 1.79, O at 1.83, O at 1.83 Å", "other_minima": [{"uncorrected_energy_over_this_in_hse06_ev": 0.49, "unpaired_electrons": 2}], "unpaired_electrons_tried_in_either_method": [0, 2], "starts": {"HSE06": 2, "r²SCAN": 17}, "largest_force_ev_per_angstrom": 0.031, "relaxed_positions_of_atoms_that_moved_over_0.15_angstrom": {"La1": [8.26, 12.05, 6.62], "La10": [10.42, 7.56, 5.41], "La16": [4.58, 2.44, 7.77], "La17": [1.94, 6.84, 3.88], "La18": [11.13, 1.71, 8.01], "La19": [7.8, 3.15, 5.82], "La25": [6.66, 5.6, 8.59], "La28": [10.24, 3.1, 11.8], "La30": [11.21, 4.05, 4.48], "La34": [2.17, 3.92, 1.6], "La36": [10.61, 5.51, 8.57], "La38": [1.61, 4.4, 6.97], "La40": [-0.44, 10.32, 6.58], "La42": [2.08, 8.74, 0.42], "O45": [6.29, 2.7, 9.62], "O49": [9.83, 10.81, 5.14], "O50": [8.26, 8.29, 5.38], "O57": [0.7, 8.52, 5.24], "O60": [8.69, 4.0, 7.98], "O62": [6.39, 1.35, 6.5], "O63": [0.47, 0.35, 9.37], "O64": [2.89, 6.07, 5.84], "O65": [12.23, -0.27, 5.59], "O68": [6.97, 11.0, 8.28], "O70": [12.37, 2.82, 6.34], "O71": [11.61, 3.53, 9.5], "O73": [10.52, 8.29, 7.71], "O77": [10.12, 11.79, 8.04], "O78": [3.27, 2.2, 2.87], "O79": [2.59, 7.92, 10.29], "O80": [2.31, 11.62, 2.27], "O82": [0.95, 6.14, 8.61], "O83": [11.2, 5.56, 6.36], "O91": [2.77, 8.62, 2.75], "O92": [9.29, 1.7, 9.93], "O95": [5.91, 4.39, 6.74], "O96": [6.32, 7.71, 7.88], "O97": [8.77, 6.61, 9.42], "O98": [11.9, 8.72, 2.24], "O101": [10.03, 9.63, 10.35], "O102": [0.71, 10.05, 11.34], "O103": [11.01, 7.47, 11.84], "O105": [9.4, 1.5, 6.38], "Ti106": [8.08, 2.81, 9.23]}}, {"charge": "+1", "unpaired_electrons": 1, "carriers": "on or beside the defect", "lowest_of_the_charges_tried_at_fermi_levels": "above 3.99 eV and below 4.41 eV", "formation_energy_in_r2scan_ev": -2.67, "correction_included_in_hse06_ev": 0.23, "bonds_of_the_added_Ti": "O at 1.86, O at 1.89, O at 1.94 Å", "atoms_with_most_spin": [{"atom": "Ti106", "spin": 0.86}], "other_minima": [{"uncorrected_energy_over_this_in_hse06_ev": 0.42, "unpaired_electrons": 3}], "unpaired_electrons_tried_in_either_method": [1, 3], "starts": {"HSE06": 2, "r²SCAN": 16}, "largest_force_ev_per_angstrom": 0.026, "relaxed_positions_of_atoms_that_moved_over_0.15_angstrom": {"La2": [5.93, 0.01, 10.34], "La5": [6.01, 3.58, 11.84], "La10": [10.44, 7.64, 5.38], "La14": [6.13, 7.81, 5.46], "La17": [1.92, 6.84, 3.88], "La18": [11.11, 1.84, 8.02], "La25": [6.75, 5.65, 8.57], "La28": [10.17, 3.1, 11.78], "La30": [11.22, 4.11, 4.49], "La34": [2.21, 3.93, 1.58], "La36": [10.63, 5.6, 8.5], "La38": [1.62, 4.43, 6.99], "La40": [-0.45, 10.37, 6.6], "La41": [4.62, 4.37, 4.63], "La42": [2.12, 8.77, 0.43], "O43": [6.56, 15.4, 3.65], "O45": [6.27, 2.46, 9.66], "O49": [9.89, 10.77, 5.07], "O50": [8.29, 8.36, 5.31], "O52": [4.99, 5.99, 9.99], "O57": [0.71, 8.58, 5.26], "O60": [8.84, 4.05, 7.91], "O63": [0.32, 0.33, 9.37], "O64": [2.9, 6.08, 5.83], "O66": [0.03, 1.77, 3.19], "O70": [12.35, 2.87, 6.32], "O71": [11.7, 3.62, 9.43], "O73": [10.55, 8.28, 7.7], "O77": [9.82, 11.32, 8.1], "O78": [3.22, 2.16, 2.84], "O79": [2.62, 7.96, 10.3], "O80": [2.3, 11.56, 2.23], "O83": [11.33, 5.66, 6.3], "O91": [2.79, 8.6, 2.75], "O95": [5.91, 4.33, 6.81], "O96": [6.37, 7.77, 7.86], "O97": [8.84, 6.7, 9.4], "O98": [11.88, 8.69, 2.28], "O99": [3.54, 3.6, 11.7], "O101": [10.09, 9.64, 10.45], "O102": [0.75, 10.04, 11.37], "O103": [11.02, 7.44, 11.83], "O104": [4.58, -1.48, 11.44], "O105": [9.37, 1.37, 6.47], "Ti106": [8.03, 2.88, 9.23]}}, {"charge": "0", "unpaired_electrons": 2, "carriers": "on or beside the defect", "lowest_of_the_charges_tried_at_fermi_levels": "above 4.41 eV", "formation_energy_in_r2scan_ev": 0.91, "bonds_of_the_added_Ti": "O at 1.90, O at 1.91, O at 2.02 Å", "atoms_with_most_spin": [{"atom": "Ti106", "spin": 1.25}, {"atom": "La28", "spin": 0.17, "from_the_added_atom_angstrom": 3.2, "bonds": "O at 2.30, O at 2.41, O at 2.44, O at 2.46, O at 2.54 Å"}, {"atom": "La36", "spin": 0.12, "from_the_added_atom_angstrom": 3.6, "bonds": "O at 2.28, O at 2.35, O at 2.36, O at 2.45, O at 2.76, O at 2.89 Å"}], "other_minima": [{"uncorrected_energy_over_this_in_hse06_ev": -0.44, "unpaired_electrons": 2, "carriers": "some trapped elsewhere in the film"}, {"uncorrected_energy_over_this_in_hse06_ev": 0.06, "unpaired_electrons": 4, "carriers": "some trapped elsewhere in the film"}, {"uncorrected_energy_over_this_in_hse06_ev": 0.2, "unpaired_electrons": 0}], "unpaired_electrons_tried_in_either_method": [0, 2, 4], "starts": {"HSE06": 4, "r²SCAN": 19}, "largest_force_ev_per_angstrom": 0.023, "relaxed_positions_of_atoms_that_moved_over_0.15_angstrom": {"La5": [6.04, 3.55, 11.84], "La10": [10.44, 7.56, 5.38], "La11": [8.49, 9.04, 8.78], "La13": [8.58, 6.69, 11.67], "La14": [6.14, 7.82, 5.46], "La18": [11.15, 1.76, 7.99], "La20": [10.48, 9.82, 0.71], "La25": [6.72, 5.68, 8.55], "La28": [10.13, 3.11, 11.88], "La30": [11.22, 4.06, 4.47], "La33": [12.16, 0.62, 1.39], "La34": [2.24, 3.85, 1.57], "La35": [11.49, 6.38, 1.48], "La36": [10.55, 5.55, 8.54], "La38": [1.56, 4.37, 7.05], "La40": [-0.49, 10.32, 6.62], "La41": [4.59, 4.37, 4.68], "O43": [6.55, 15.41, 3.7], "O45": [6.34, 2.42, 9.65], "O49": [9.86, 10.78, 5.11], "O50": [8.3, 8.33, 5.28], "O52": [4.94, 6.08, 9.96], "O53": [11.12, 11.47, 2.35], "O56": [7.82, 3.21, 0.97], "O57": [0.7, 8.53, 5.26], "O60": [8.76, 4.19, 7.85], "O63": [0.36, 0.35, 9.4], "O64": [2.86, 6.06, 5.83], "O65": [12.23, -0.28, 5.58], "O66": [0.04, 1.68, 3.11], "O70": [12.35, 2.8, 6.24], "O71": [11.93, 3.61, 9.09], "O73": [10.57, 8.32, 7.7], "O74": [12.25, 3.78, 0.26], "O75": [6.2, 6.02, 3.97], "O77": [9.84, 11.38, 8.12], "O80": [2.25, 11.39, 2.09], "O83": [11.34, 5.61, 6.31], "O90": [9.5, 5.41, 0.88], "O95": [5.87, 4.32, 6.82], "O96": [6.34, 7.82, 7.85], "O97": [8.79, 6.76, 9.33], "O98": [11.89, 8.61, 2.3], "O99": [3.6, 3.65, 11.73], "O101": [10.11, 9.64, 10.45], "O102": [0.69, 10.24, 11.44], "O103": [11.02, 7.36, 11.78], "O104": [4.55, -1.46, 11.42], "O105": [9.37, 1.36, 6.46], "Ti106": [8.14, 3.01, 9.36]}}]}